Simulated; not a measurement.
{"material": "amorphous As₃₉Ge₁₉S₄₂", "family": "infrared chalcogenide glasses", "design": {"base": "S", "second": "As", "second_percent": 39, "third": "Ge", "third_percent": 19, "fourth": null, "fourth_percent": 0}, "nominal_atomic_percent": {"As": 39.0, "Ge": 19.0, "S": 42.0}, "method": "One cell of this glass, which learned potentials quenched from the melt and DFT then relaxed. One cell's values scatter about the glass's. The melts were cooled under a load, which was chosen to bring six trial glasses near their measured densities. So fast a quench leaves more disorder than a real glass has, and the composition may really crystallise or unmix. VASP then calculated the cells in r²SCAN+rVV10 at one k-point, without spin. A cell counts as relaxed if no force is over 0.15 eV/Å. A learned potential proposes how the ions follow a strain or a field, and directions in which it slides are pinned. That can leave one cell's modulus a fifth too high. The moduli are Voigt's averages, an upper bound. Neighbours are counted within 0.4 Å of the sum of their covalent radii but not across four-membered rings, and their means are over the atoms. The mean bond length averages each kind of bond's median. The formation energy is from the elements' crystals and molecules, whose runs had their own cutoff and k-meshes, with no correction. The electrons' responses are plain r²SCAN's. The spectrum is of independent electrons on a finer mesh, with the empty bands raised by HSE06's shift. Tauc's line is fitted where α is 100,000 to 400,000 per cm. The index is at 1550 nm, from that spectrum alone. The index leaves out the defects' absorption, below the Tauc gap or under 0.25 eV in r²SCAN. A nearly gapless cell's index can be a fifth from the others'.", "check_against_measurements": {"summary": "Against measurements on chalcogenide films and glasses, this method's mean error, and its root-mean-square error in a change, were: density 3% low and 4% (32 cases, and 1 with no value); Young's modulus 14% low and 20% (32 cases); index 7% high and 11% (18 cases); dielectric constant κ 4% high and 24% (8 cases, and 2 with no value); Tauc gap 22% low and 29% (27 cases). Over amorphous materials of all sorts, they were 1% high and 2% for 50 bond lengths, and 1% high and 13% for 53 coordination numbers. Between like materials the Tauc gap did no better than predicting no change. There were too few cases to judge dielectric constant κ. No formation energy or thermal conductivity was compared.", "properties": {"density": {"bar": "met", "least_change_taken_as_resolved": "10%"}, "Young's modulus": {"bar": "missed, with an error in a change of 20%, against a bar of 13% and 44% for predicting no change", "least_change_taken_as_resolved": "22%"}, "refractive index": {"bar": "missed, with an error in a change of 11%, against a bar of 3.5% and 22% for predicting no change", "least_change_taken_as_resolved": "13%"}, "mean bond length": {"bar": "missed, with an error in a change of 2.7% among films, against a bar of 2% and 22% for predicting no change", "least_change_taken_as_resolved": "4%"}, "mean coordination number": {"bar": "missed, with an error in a change of 13% (15% among films), against a bar of 10% and 69% for predicting no change", "least_change_taken_as_resolved": "17%"}}, "failed": {"Tauc gap, between like materials": "an error in a change of 29%, against a bar of 9% and 24% for predicting no change"}}, "atoms_in_the_cell": {"As": 40, "Ge": 19, "S": 43}, "density_g_per_cm3": 3.56, "youngs_modulus_gpa": 23.337, "mean_coordination": 2.745, "mean_bond_length_angstrom": 2.346, "formation_energy_ev_per_atom": -0.097, "static_dielectric_constant": 10.357, "refractive_index": 2.842, "tauc_gap_ev": 1.269, "bulk_modulus_gpa": 17.882, "shear_modulus_gpa": 9.099, "electronic_dielectric_constant": 8.364, "hse06_gap_between_levels_at_gamma_ev": 1.168, "failures": [], "structure_from_the_learned_potential": {"cubic_cell_side_angstrom": 13.819, "positions_angstrom": {"As": [[3.813, 1.206, 1.565], [7.539, 6.809, 4.65], [3.225, 10.568, 7.919], [9.701, 9.665, 9.218], [5.448, 13.191, 1.136], [7.878, 8.5, 7.89], [7.219, 7.055, 9.814], [0.163, 0.344, 3.857], [13.387, 12.338, 2.299], [11.811, 6.091, 2.288], [12.599, 6.964, 0.041], [1.432, 12.672, 13.525], [9.401, 7.261, 6.308], [4.852, 4.475, 1.869], [8.123, 0.708, 9.09], [3.353, 4.693, 6.216], [9.658, 9.498, 5.092], [2.982, 4.763, 12.887], [7.346, 10.599, 4.989], [3.424, 7.025, 0.033], [3.515, 11.419, 3.371], [1.411, 11.963, 9.558], [2.607, 8.528, 9.284], [5.163, 11.745, 9.131], [4.821, 7.271, 11.787], [1.49, 9.101, 11.477], [2.663, 13.804, 3.533], [6.532, 5.837, 12.942], [6.109, 1.713, 8.104], [10.893, 9.859, 2.865], [2.716, 13.76, 7.128], [5.201, 3.77, 13.344], [13.541, 10.137, 10.022], [2.684, 0.953, 13.162], [5.554, 6.742, 1.224], [4.804, 11.352, 11.589], [7.35, 13.642, 11.311], [4.285, 0.263, 9.058], [4.966, 13.709, 12.503], [2.402, 11.334, 11.677]], "Ge": [[8.707, 9.947, 1.709], [12.476, 0.573, 6.963], [2.593, 8.326, 5.32], [12.084, 3.514, 13.168], [10.14, 0.841, 12.643], [1.167, 10.609, 3.133], [12.981, 3.919, 2.505], [1.43, 7.142, 2.02], [9.447, 11.022, 12.404], [1.481, 1.948, 7.979], [7.788, 4.702, 9.36], [9.423, 6.811, 10.942], [13.548, 5.492, 5.307], [10.039, 2.347, 1.86], [9.489, 12.693, 6.341], [10.321, 7.752, 13.151], [6.756, 5.019, 6.114], [0.023, 13.746, 10.338], [6.94, 3.827, 3.008]], "S": [[13.322, 13.138, 12.446], [0.896, 9.321, 1.365], [9.583, 4.582, 10.692], [8.562, 4.371, 7.29], [11.625, 2.097, 11.535], [3.601, 1.039, 5.282], [13.386, 2.576, 6.96], [5.018, 5.783, 7.303], [8.058, 1.6, 12.456], [0.878, 9.767, 5.224], [8.608, 5.297, 3.36], [10.429, 0.862, 6.122], [12.799, 5.381, 12.241], [12.055, 13.495, 8.959], [6.184, 3.185, 9.862], [11.332, 11.998, 3.228], [6.809, 9.957, 2.933], [10.758, 0.46, 0.903], [10.817, 10.842, 6.404], [8.624, 7.907, 0.794], [1.021, 1.901, 10.202], [4.005, 11.436, 1.175], [0.911, 4.098, 3.829], [10.96, 7.83, 9.65], [8.207, 11.623, 0.303], [7.915, 1.916, 2.329], [3.501, 5.687, 10.882], [1.737, 6.457, 6.424], [11.222, 9.839, 12.961], [8.199, 9.877, 10.97], [2.819, 3.718, 8.184], [8.203, 12.461, 8.132], [10.218, 12.822, 11.331], [3.331, 7.671, 3.378], [13.689, 12.96, 5.755], [4.338, 9.106, 6.458], [8.229, 12.608, 4.504], [6.125, 3.212, 5.012], [10.161, 4.047, 0.403], [11.379, 2.708, 3.585], [13.266, 7.214, 3.634], [0.469, 8.643, 8.486], [13.664, 2.749, 0.728]]}}, "structure_relaxed_by_dft": {"cubic_cell_side_angstrom": 13.898, "positions_angstrom": {"As": [[4.145, 1.554, 1.178], [7.49, 6.894, 4.957], [3.146, 10.655, 7.874], [9.69, 9.705, 9.259], [5.673, 13.523, 0.653], [7.799, 8.714, 7.981], [7.179, 7.079, 10.383], [0.119, 0.28, 4.104], [13.521, 12.499, 2.341], [11.986, 6.142, 2.2], [12.866, 6.894, 13.855], [1.512, 13.39, 13.835], [9.24, 7.382, 6.687], [5.237, 5.02, 1.912], [8.051, 0.579, 9.173], [3.316, 4.834, 6.259], [9.849, 9.448, 5.08], [2.865, 4.456, 13.603], [7.542, 10.512, 4.923], [3.418, 6.935, 13.621], [3.592, 11.934, 3.302], [1.501, 12.002, 9.74], [2.46, 8.543, 9.12], [5.063, 11.776, 9.062], [4.199, 6.402, 11.282], [1.532, 9.045, 11.403], [2.552, 0.325, 3.571], [6.348, 5.683, 12.366], [6.016, 1.741, 8.354], [11.105, 9.882, 2.866], [2.614, 0.042, 7.241], [5.18, 3.506, 13.87], [13.64, 10.214, 10.092], [2.617, 1.411, 13.176], [5.788, 7.019, 0.492], [4.771, 11.219, 11.474], [7.503, 13.395, 11.367], [4.147, 0.258, 9.194], [5.126, 13.627, 12.06], [2.353, 11.334, 11.927]], "Ge": [[8.929, 9.843, 1.696], [12.487, 0.493, 7.089], [2.777, 8.531, 5.14], [12.094, 3.481, 13.295], [10.188, 0.711, 12.829], [1.355, 10.833, 2.979], [13.068, 3.941, 2.555], [1.619, 7.316, 1.907], [9.665, 10.987, 12.499], [1.374, 2.053, 8.03], [7.663, 4.702, 9.677], [9.564, 6.788, 11.024], [13.717, 5.668, 5.242], [10.106, 2.437, 1.933], [9.481, 12.727, 6.336], [10.586, 7.693, 13.165], [6.699, 5.044, 6.319], [0.066, 13.828, 10.429], [7.172, 4.105, 3.141]], "S": [[13.518, 13.364, 12.594], [1.11, 9.495, 1.227], [9.634, 4.551, 10.767], [8.361, 4.26, 7.593], [11.572, 2.063, 11.688], [3.503, 1.138, 5.461], [13.367, 2.525, 6.925], [4.941, 5.857, 7.466], [8.06, 1.319, 12.588], [1.012, 9.903, 5.029], [8.835, 5.456, 3.807], [10.441, 0.826, 6.238], [12.98, 5.247, 12.299], [12.1, 13.565, 9.118], [6.097, 3.119, 10.198], [11.543, 11.982, 3.371], [7.009, 9.787, 2.886], [10.763, 0.48, 1.067], [10.834, 10.884, 6.456], [8.924, 7.765, 0.784], [0.872, 1.993, 10.238], [4.041, 11.977, 1.064], [0.956, 4.121, 3.832], [10.954, 7.815, 9.582], [8.371, 11.51, 0.307], [7.977, 2.117, 2.427], [2.869, 4.593, 11.342], [1.828, 6.704, 6.301], [11.456, 9.778, 12.982], [8.327, 9.88, 11.11], [2.538, 3.969, 8.199], [8.017, 12.509, 8.018], [10.58, 12.788, 11.575], [3.553, 7.841, 3.236], [13.694, 12.9, 5.95], [4.438, 9.326, 6.37], [8.329, 12.582, 4.428], [6.077, 3.372, 4.997], [10.215, 4.131, 0.456], [11.413, 2.846, 3.68], [13.475, 7.324, 3.493], [0.312, 8.824, 8.393], [13.623, 2.668, 0.811]]}}, "run_times": ["melt and quench on a learned NEP in LAMMPS, and an anneal on PET-MAD-S 1.6, 6 runs (98 to 102 atoms): 1,149 to 1,308 s each on 4 vCPUs (AMD EPYC).", "r²SCAN+rVV10 relaxation in VASP, 6 runs (98 to 102 atoms): 512 to 1,078 s each on 16 vCPUs (AMD EPYC, Intel Xeon).", "r²SCAN response to a field in VASP, 4 runs (98 to 102 atoms): 1,284 to 3,740 s each on 16 vCPUs (AMD EPYC, Intel Xeon).", "r²SCAN+rVV10 force constants in VASP, 4 runs (98 to 102 atoms): 509 to 898 s each on 16 vCPUs (AMD EPYC, Intel Xeon).", "r²SCAN+rVV10 elastic constants in VASP, 6 runs (98 to 102 atoms): 648 to 1,303 s each on 16 vCPUs (AMD EPYC, Intel Xeon).", "HSE06 levels in VASP, 4 runs (98 to 102 atoms): 134 to 223 s each on 16 vCPUs (AMD EPYC).", "r²SCAN optical spectrum in VASP, 4 runs (98 to 102 atoms): 368 to 629 s each on 16 vCPUs (AMD EPYC, Intel Xeon)."]}